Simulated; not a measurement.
{"film": "amorphous In–Ga–Zn oxide (In:Ga:Zn = 1:2:1)", "defect": "one added H", "method": "Plane-wave PAW DFT in VASP 6.6.1, with the potentials In_d, Ga_d_GW, Zn, O and H, at 450 eV, in a periodic amorphous cell of about 72 metal atoms, made self-consistent at the one k-point (¼, ¼, ¼). Each run begins with a rough one in PBEsol, which in a charged cell gives a BRMIX warning, as it starts from neutral atoms. Every run is a single point at a structure that r²SCAN relaxed in our DFT code, in a cell that a learned potential had quenched. A defect's structure is a minimum from a search about one site. It needn't be the lowest there, nor its charge the stable one. The cell has one defect for about 100 O, and a uniform background cancels any charge. Its O are matched to the perfect film's by the least movement, which also names any vacant site, and a distance from the defect is from the nearest of that site and its H. r²SCAN and LAK are meta-GGAs, and HSE06 is a screened hybrid. A quadrupole coupling, as NMR sees it, is C_Q = eQV_zz/h, where V_zz is the largest principal value in size of the electric field gradient at the nucleus, with the atoms at rest and no spin. η is that tensor's asymmetry, from 0 to 1, and near 1 the sign of C_Q means little. Q is 2.85783 for ²H, −25.58 for ¹⁷O, 772 for ¹¹⁵In, 107 for ⁷¹Ga and 122 for ⁶⁷Zn, in mb (Pyykkö, Mol. Phys. 116, 1328, 2018), the last good to 8%. The cores are frozen, so their polarisation is left out. The atoms described are any H, any hydroxyl's O, the nearest metal to any H on metal and, where electrons are trapped, the nearby metal or pair of metals whose spheres gain most s electrons in r²SCAN. Beside an H, those must also match the metals that hold the electrons in our DFT code. If that leaves no O or no metal, the most changed one is added, which is that within 4 Å whose 1s level the defect moves most, up or down. In, Ga and Zn count as bonded to O within 2.65, 2.35 and 2.5 Å, and to H within 2.45, 2.2 and 2.25, and H to O within 1.3.", "film's_making": "The film is modelled by 8 cubic, periodic and stoichiometric cells of 171 atoms, with no surface and no hydrogen of their own. A learned potential cooled each from a melt, at 10 K/ps from 1,900 to 700 K, at no pressure. r²SCAN relaxed the cells to zero pressure, though a cube keeps a shear stress of about 1 GPa, and aged them: it put a vacancy (neutral, and +2) or a proton at each O, or a hydride beside each metal atom, relaxed, undid that and relaxed again, and kept any form that was over 0.04 eV lower with no O–O or metal–metal bond. A wider search can still find lower ones. A sputtered or ALD film isn't made so, and its structure may differ.", "known_errors": "Against PySCF's r²SCAN with all electrons in 11 small molecules, the gradients at In, Ga and Zn were on average 10 to 12% too small with the usual potentials, and 2 to 4% with semicore ones, which free the next s and p shells. With either they were about 4% too small at O, and 3% too large at H. In four cells of amorphous InGaZnO₄, semicore potentials raised In's by 10%, Ga's by 9% and Zn's by 4%. No value here is corrected for that. In five defects' cells with the usual potentials, a cutoff of 600 eV or four k-points moved an element's in r²SCAN by under 1% on average. No larger cell was tried, and no second code has repeated a film.", "lab_check": "Against seven measured couplings of Zn, Ga and O in crystalline oxides and hydroxides, r²SCAN's median miss was 20%, which misses our bar of 15%, LAK's 20% and HSE06's 18%. r²SCAN's were 20 to 26% too small at three Ga, 43% at the one Zn, and up to 17% too large at three O. With semicore potentials, which we tried afterwards, its median miss was 18%. We found none at In or H, or in a film.", "series": "Quadrupole couplings: added H atoms in amorphous In–Ga–Zn oxide (In:Ga:Zn = 1:2:1)", "cell": {"name": "cell 2, site 98", "atoms_with_no_defect": "In18 Ga36 Zn18 O99", "side_Å": 12.88, "film's_density_g/cm³": 5.66}, "charge": "−1", "hydrogen_is": "H on metal", "atoms_within_4_Å_of_the_defect_or_described_below,_by_their_numbers_in_this_cell,_xyz_in_Å": "H 171: 0.00 0.00 0.00; Zn 55: -1.56 0.42 0.05; In 0: 1.64 0.18 1.40; Ga 49: 1.49 0.26 -1.62; O 87: 2.16 -1.03 -0.39; O 100: 0.00 1.29 -2.18; O 94: -1.30 1.29 1.89; O 96: 0.41 -1.15 2.57; O 160: 2.35 1.61 -0.08; O 113: -2.58 -1.04 1.05; O 98: 0.73 -1.44 -2.54; O 146: -0.23 -3.15 0.79; O 82: -2.12 -1.10 -2.23; Ga 53: -1.43 -0.29 2.96; O 161: -3.07 1.37 -0.64; Ga 20: -0.85 -2.43 -2.46; Zn 69: -1.39 0.48 -3.24; Ga 28: -1.90 -2.70 1.43; O 149: 1.50 1.58 2.94; Zn 58: 0.09 2.74 2.45; Ga 30: 1.06 -3.03 2.08", "about_this_form": ["This form came from a search for H on metal, which usually isn't the lowest at this charge: in r²SCAN a hydroxyl beside a metal–metal bond is often lower.", "The film doesn't go back once this defect is undone, so its changes include a lasting rearrangement."], "nuclei": [{"nucleus": "²H of atom 171", "is": "an H on metal", "neighbours_(and_how_many_O_each_metal_has)": "Zn at 1.61 Å (3 O), In at 2.17 Å (5 O); nearest O at 2.42 and 2.53 Å", "C_Q_MHz": {"r²SCAN": 0.063, "LAK": 0.065, "HSE06": 0.064}, "η": {"r²SCAN": 0.31, "LAK": 0.33, "HSE06": 0.31}}, {"nucleus": "¹⁷O of atom 98", "is": "the most changed O within 4 Å", "neighbours_(and_how_many_O_each_metal_has)": "Ga at 1.87 Å (4 O), Ga at 2.07 Å (5 O), Zn at 2.20 Å (5 O), In at 2.21 Å (5 O)", "from_the_defect_Å": 3.01, "in_the_perfect_film": "Ga at 1.83 Å (4 O), In at 2.06 Å (5 O), Zn at 2.19 Å (5 O)", "moved_from_there_Å": 0.31, "in_the_perfect_film_in_r²SCAN": {"C_Q_MHz": 3.59, "η": 0.58}, "C_Q_MHz": {"r²SCAN": 3.43, "LAK": 3.25, "HSE06": 3.56}, "η": {"r²SCAN": 0.81, "LAK": 0.83, "HSE06": 0.78}}, {"nucleus": "⁶⁷Zn of atom 55", "is": "the nearest metal to an H on metal", "neighbours": "O at 1.92, 2.04 and 2.05 Å; H at 1.61 Å; nearest metal Ga at 3.00 Å", "from_the_defect_Å": 1.61, "in_the_perfect_film": "O at 1.97, 1.97, 2.02 and 2.04 Å; nearest metal Zn at 3.02 Å", "moved_from_there_Å": 0.21, "in_the_perfect_film_in_r²SCAN": {"C_Q_MHz": 19.5, "η": 0.5}, "C_Q_MHz": {"r²SCAN": -26.7, "LAK": -27.1, "HSE06": -28.0}, "η": {"r²SCAN": 0.39, "LAK": 0.39, "HSE06": 0.37}}], "other_atoms_within_4_Å": {"columns": "the atom (and its neighbours), its distance from the defect in Å, C_Q in MHz in the perfect film in r²SCAN, the same here in r²SCAN, LAK and HSE06, and η here in r²SCAN", "rows": ["In 0 (5 O and 1 H, was 6 O) 2.17 190 291 287 304 0.43", "Ga 49 (5 O, was 4 O) 2.21 25.3 -22.5 -22.7 -23.1 0.89", "O 87 (InGa2) 2.42 4.82 4.35 4.13 4.46 0.87", "O 100 (Ga2Zn, was GaZn2) 2.53 5.16 5.19 4.87 5.38 0.42", "O 94 (InGaZn2) 2.63 2.21 -2.82 -2.87 -2.89 0.50", "O 96 (In2Ga2) 2.84 3.27 4.21 3.99 4.34 0.32", "O 160 (In2GaZn) 2.85 1.94 -2.51 2.42 -2.61 0.97", "O 113 (Ga2Zn) 2.97 4.59 3.30 3.04 3.40 0.69", "O 146 (Ga3) 3.26 4.27 4.31 4.00 4.52 0.60", "O 82 (Ga2Zn) 3.27 4.38 4.00 3.80 4.11 0.20", "Ga 53 (5 O) 3.30 13.5 -14.0 -14.2 -14.7 0.50", "O 161 (GaZn2) 3.42 -4.16 4.80 4.47 5.00 0.75", "Ga 20 (4 O) 3.56 -12.8 -17.6 -17.7 -18.5 0.33", "Zn 69 (4 O) 3.56 -18.3 -10.4 -10.5 -10.6 0.84", "Ga 28 (4 O) 3.60 -14.9 -18.0 -17.9 -18.6 0.66", "O 149 (In2Zn) 3.66 4.24 5.56 5.26 5.74 0.39", "Zn 58 (4 O) 3.67 22.6 27.3 27.7 27.7 0.81", "Ga 30 (5 O) 3.82 -13.2 -21.2 -21.2 -21.9 0.97"]}, "run_times": ["r²SCAN ground state, with core levels and field gradients, in VASP, 2 runs (171 to 172 atoms): 745 to 1,169 s each on 16 vCPUs (AMD EPYC).", "LAK ground state, with core levels and field gradients, in VASP (172 atoms): 1,054 s on 16 vCPUs (AMD EPYC).", "HSE06 ground state, with core levels and field gradients, in VASP (172 atoms): 4,077 s on 16 vCPUs (AMD EPYC)."]}